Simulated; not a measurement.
{"series": "abstraction by a radical, as a guest atom changes (reaction: H(g) + H* → H₂(g); crystal: Si; face: (001)-2×1; cover of the other sites: H; at a surface Si atom)", "what_changes": "a guest atom", "about": "These values are gathered from the members' own records, and the series may have further members that aren't given here. A pair of members is compared in the methods that have both. The methods disagree on it if two put it in opposite orders, each by more than any stated margin, and it's otherwise too close to tell if one is within that margin. Signs are counted likewise. A percentage is null where the mean size is within the margin. Agreement between methods doesn't show that they're right.", "quantities": [{"quantity": "the largest rise on the whole way from the reactants to the products, any desorption included, in eV", "methods_and_checks": [{"for": ["none", "with one C atom just under the site", "with one Ge atom just under the site"], "about": "Plane-wave PAW DFT on slabs in the DFT code, with no zero-point terms. A learned potential proposed the structures, r²SCAN+rVV10 converged them, and any other method is a single point on those. This sort of step missed our check against measurements. Against 3 measured activation energies for an H atom to take hydrogen from silicon or diamond, with zero-point terms added and the lowest of our mechanisms for each, r²SCAN+rVV10 was off by 0.15 eV on average (131% of their mean size), and too low in each. Most of that error is diamond's, as silicon has almost no barrier. RPBE has no dispersion term, so can put a state that dispersion binds, as it does a large adsorbed molecule, far too high. The methods' agreement is therefore also counted without it. A value “on a cluster” is a hybrid's on the slab, corrected to the named method on a cluster that is cut from it, and so isn't independent of that hybrid's."}, {"for": ["with one P atom just under the site"], "about": "Plane-wave PAW DFT on slabs in the DFT code, with no zero-point terms. A learned potential proposed the structures, r²SCAN+rVV10 converged them, and any other method is a single point on those. This sort of step missed our check against measurements. Against 3 measured activation energies for an H atom to take hydrogen from silicon or diamond, with zero-point terms added and the lowest of our mechanisms for each, r²SCAN+rVV10 was off by 0.15 eV on average (131% of their mean size), and too low in each. Most of that error is diamond's, as silicon has almost no barrier. RPBE has no dispersion term, so can put a state that dispersion binds, as it does a large adsorbed molecule, far too high. The methods' agreement is therefore also counted without it."}], "members": [{"member": "none", "note": "No saddle was found.", "r²SCAN+rVV10": 0.0}, {"member": "with one C atom just under the site", "note": "No saddle was found.", "r²SCAN+rVV10": 0.03, "CCSD(T) on a cluster": 0.06, "HSE06-D3(BJ)": 0.07, "rev-vdW-DF2": 0.05, "RPBE": 0.09, "ωB97M-V": 0.07}, {"member": "with one Ge atom just under the site", "note": "No saddle was found.", "r²SCAN+rVV10": 0.0}, {"member": "with one P atom just under the site", "note": "No saddle was found.", "r²SCAN+rVV10": 0.04, "HSE06-D3(BJ)": 0.08, "rev-vdW-DF2": 0.05, "RPBE": 0.01}], "agreement": {"margin": 0.03, "all methods but CCSD(T) on a cluster and RPBE": {"on_each_member's_sign": {"agree": 1, "disagree": 0, "too_close_to_tell": 1}, "on_each_pair's_order": {"agree": 0, "disagree": 0, "too_close_to_tell": 1}}, "all methods": {"on_each_member's_sign": {"agree": 0, "disagree": 0, "too_close_to_tell": 2}, "on_each_pair's_order": {"agree": 0, "disagree": 0, "too_close_to_tell": 1}}, "HSE06-D3(BJ) against r²SCAN+rVV10": {"on_each_member's_sign": {"agree": 1, "disagree": 0, "too_close_to_tell": 1}, "on_each_pair's_order": {"agree": 0, "disagree": 0, "too_close_to_tell": 1}, "mean_difference": 0.04, "mean_absolute_difference_as_percent_of_the_mean_size": 114.3, "mean_absolute_difference_in_changes_between_members_as_percent_of_their_mean_size": null}, "rev-vdW-DF2 against r²SCAN+rVV10": {"on_each_member's_sign": {"agree": 1, "disagree": 0, "too_close_to_tell": 1}, "on_each_pair's_order": {"agree": 0, "disagree": 0, "too_close_to_tell": 1}, "mean_difference": 0.015, "mean_absolute_difference_as_percent_of_the_mean_size": 42.9, "mean_absolute_difference_in_changes_between_members_as_percent_of_their_mean_size": null}, "RPBE against r²SCAN+rVV10": {"on_each_member's_sign": {"agree": 0, "disagree": 0, "too_close_to_tell": 2}, "on_each_pair's_order": {"agree": 0, "disagree": 0, "too_close_to_tell": 1}, "mean_difference": 0.015, "mean_absolute_difference_as_percent_of_the_mean_size": 128.6, "mean_absolute_difference_in_changes_between_members_as_percent_of_their_mean_size": null}}}, {"quantity": "the reaction energy, in eV", "methods_and_checks": [{"for": ["none", "with one C atom just under the site", "with one Ge atom just under the site"], "about": "Plane-wave PAW DFT on slabs in the DFT code, with no zero-point terms. A learned potential proposed the structures, r²SCAN+rVV10 converged them, and any other method is a single point on those. This sort of step missed our check against measurements. Against 3 measured activation energies for an H atom to take hydrogen from silicon or diamond, with zero-point terms added and the lowest of our mechanisms for each, r²SCAN+rVV10 was off by 0.15 eV on average (131% of their mean size), and too low in each. Most of that error is diamond's, as silicon has almost no barrier. RPBE has no dispersion term, so can put a state that dispersion binds, as it does a large adsorbed molecule, far too high. The methods' agreement is therefore also counted without it. A value “on a cluster” is a hybrid's on the slab, corrected to the named method on a cluster that is cut from it, and so isn't independent of that hybrid's."}, {"for": ["with one P atom just under the site"], "about": "Plane-wave PAW DFT on slabs in the DFT code, with no zero-point terms. A learned potential proposed the structures, r²SCAN+rVV10 converged them, and any other method is a single point on those. This sort of step missed our check against measurements. Against 3 measured activation energies for an H atom to take hydrogen from silicon or diamond, with zero-point terms added and the lowest of our mechanisms for each, r²SCAN+rVV10 was off by 0.15 eV on average (131% of their mean size), and too low in each. Most of that error is diamond's, as silicon has almost no barrier. RPBE has no dispersion term, so can put a state that dispersion binds, as it does a large adsorbed molecule, far too high. The methods' agreement is therefore also counted without it."}], "members": [{"member": "none", "r²SCAN+rVV10": -1.16, "CCSD(T) on a cluster": -1.04, "HSE06-D3(BJ)": -1.08, "rev-vdW-DF2": -1.28, "RPBE": -1.22, "ωB97M-V": -0.99}, {"member": "with one C atom just under the site", "r²SCAN+rVV10": -1.08, "CCSD(T) on a cluster": -0.95, "HSE06-D3(BJ)": -0.97, "rev-vdW-DF2": -1.2, "RPBE": -1.16, "ωB97M-V": -0.89}, {"member": "with one Ge atom just under the site", "r²SCAN+rVV10": -1.16, "CCSD(T) on a cluster": -1.04, "HSE06-D3(BJ)": -1.08, "rev-vdW-DF2": -1.28, "RPBE": -1.22, "ωB97M-V": -0.98}, {"member": "with one P atom just under the site", "note": "The program warned of one of its states in HSE06-D3(BJ).", "r²SCAN+rVV10": -2.19, "HSE06-D3(BJ)": -2.16, "rev-vdW-DF2": -2.44, "RPBE": -2.41}], "agreement": {"margin": 0.03, "all methods but CCSD(T) on a cluster and RPBE": {"on_each_member's_sign": {"agree": 4, "disagree": 0}, "on_each_pair's_order": {"agree": 5, "disagree": 0, "too_close_to_tell": 1}}, "all methods": {"on_each_member's_sign": {"agree": 4, "disagree": 0}, "on_each_pair's_order": {"agree": 5, "disagree": 0, "too_close_to_tell": 1}}, "HSE06-D3(BJ) against r²SCAN+rVV10": {"on_each_member's_sign": {"agree": 4, "disagree": 0}, "on_each_pair's_order": {"agree": 5, "disagree": 0, "too_close_to_tell": 1}, "mean_difference": 0.075, "mean_absolute_difference_as_percent_of_the_mean_size": 5.4, "mean_absolute_difference_in_changes_between_members_as_percent_of_their_mean_size": 7.2}, "rev-vdW-DF2 against r²SCAN+rVV10": {"on_each_member's_sign": {"agree": 4, "disagree": 0}, "on_each_pair's_order": {"agree": 5, "disagree": 0, "too_close_to_tell": 1}, "mean_difference": -0.153, "mean_absolute_difference_as_percent_of_the_mean_size": 10.9, "mean_absolute_difference_in_changes_between_members_as_percent_of_their_mean_size": 11.7}, "ωB97M-V against r²SCAN+rVV10": {"on_each_member's_sign": {"agree": 3, "disagree": 0}, "on_each_pair's_order": {"agree": 2, "disagree": 0, "too_close_to_tell": 1}, "mean_difference": 0.18, "mean_absolute_difference_as_percent_of_the_mean_size": 15.9, "mean_absolute_difference_in_changes_between_members_as_percent_of_their_mean_size": 25.0}, "RPBE against r²SCAN+rVV10": {"on_each_member's_sign": {"agree": 4, "disagree": 0}, "on_each_pair's_order": {"agree": 5, "disagree": 0, "too_close_to_tell": 1}, "mean_difference": -0.105, "mean_absolute_difference_as_percent_of_the_mean_size": 7.5, "mean_absolute_difference_in_changes_between_members_as_percent_of_their_mean_size": 15.0}, "CCSD(T) on a cluster against r²SCAN+rVV10": {"on_each_member's_sign": {"agree": 3, "disagree": 0}, "on_each_pair's_order": {"agree": 2, "disagree": 0, "too_close_to_tell": 1}, "mean_difference": 0.123, "mean_absolute_difference_as_percent_of_the_mean_size": 10.9, "mean_absolute_difference_in_changes_between_members_as_percent_of_their_mean_size": 12.5}}}, {"quantity": "the adsorption energy, in eV", "methods_and_checks": [{"for": ["with one C atom just under the site"], "about": "Plane-wave PAW DFT on slabs in the DFT code, with no zero-point terms. A learned potential proposed the structures, r²SCAN+rVV10 converged them, and any other method is a single point on those. This sort of step missed our check against measurements. Against 3 measured activation energies for an H atom to take hydrogen from silicon or diamond, with zero-point terms added and the lowest of our mechanisms for each, r²SCAN+rVV10 was off by 0.15 eV on average (131% of their mean size), and too low in each. Most of that error is diamond's, as silicon has almost no barrier. RPBE has no dispersion term, so can put a state that dispersion binds, as it does a large adsorbed molecule, far too high. The methods' agreement is therefore also counted without it. A value “on a cluster” is a hybrid's on the slab, corrected to the named method on a cluster that is cut from it, and so isn't independent of that hybrid's."}, {"for": ["with one P atom just under the site"], "about": "Plane-wave PAW DFT on slabs in the DFT code, with no zero-point terms. A learned potential proposed the structures, r²SCAN+rVV10 converged them, and any other method is a single point on those. This sort of step missed our check against measurements. Against 3 measured activation energies for an H atom to take hydrogen from silicon or diamond, with zero-point terms added and the lowest of our mechanisms for each, r²SCAN+rVV10 was off by 0.15 eV on average (131% of their mean size), and too low in each. Most of that error is diamond's, as silicon has almost no barrier. RPBE has no dispersion term, so can put a state that dispersion binds, as it does a large adsorbed molecule, far too high. The methods' agreement is therefore also counted without it."}], "members": [{"member": "with one C atom just under the site", "r²SCAN+rVV10": -0.07, "CCSD(T) on a cluster": 0.03, "HSE06-D3(BJ)": 0.0, "rev-vdW-DF2": -0.07, "RPBE": 0.09, "ωB97M-V": 0.07}, {"member": "with one P atom just under the site", "note": "The program warned of one of its states in HSE06-D3(BJ).", "r²SCAN+rVV10": -0.03, "HSE06-D3(BJ)": -0.02, "rev-vdW-DF2": -0.08, "RPBE": 0.01}], "agreement": {"margin": 0.03, "all methods but CCSD(T) on a cluster and RPBE": {"on_each_member's_sign": {"agree": 0, "disagree": 1, "too_close_to_tell": 1}, "on_each_pair's_order": {"agree": 0, "disagree": 0, "too_close_to_tell": 1}}, "all methods": {"on_each_member's_sign": {"agree": 0, "disagree": 1, "too_close_to_tell": 1}, "on_each_pair's_order": {"agree": 0, "disagree": 1}}, "HSE06-D3(BJ) against r²SCAN+rVV10": {"on_each_member's_sign": {"agree": 0, "disagree": 0, "too_close_to_tell": 2}, "on_each_pair's_order": {"agree": 0, "disagree": 0, "too_close_to_tell": 1}, "mean_difference": 0.04, "mean_absolute_difference_as_percent_of_the_mean_size": 80.0, "mean_absolute_difference_in_changes_between_members_as_percent_of_their_mean_size": 150.0}, "rev-vdW-DF2 against r²SCAN+rVV10": {"on_each_member's_sign": {"agree": 1, "disagree": 0, "too_close_to_tell": 1}, "on_each_pair's_order": {"agree": 0, "disagree": 0, "too_close_to_tell": 1}, "mean_difference": -0.025, "mean_absolute_difference_as_percent_of_the_mean_size": 50.0, "mean_absolute_difference_in_changes_between_members_as_percent_of_their_mean_size": 125.0}, "RPBE against r²SCAN+rVV10": {"on_each_member's_sign": {"agree": 0, "disagree": 1, "too_close_to_tell": 1}, "on_each_pair's_order": {"agree": 0, "disagree": 1}, "mean_difference": 0.1, "mean_absolute_difference_as_percent_of_the_mean_size": 200.0, "mean_absolute_difference_in_changes_between_members_as_percent_of_their_mean_size": 300.0}}}]}